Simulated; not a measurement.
{"formula": "Rb2Zn2AsP", "space_group": "P-6m2", "property": "point defect", "of": {"defect": "P vacancy"}, "method": {"name": "DD-RSH-CAM supercell at one k-point, with the atoms held where r²SCAN+rVV10 left them after a search in PBEsol, and corrected for its size", "program": "VASP 6.6.1, with our DFT code for the band gap and the permittivities, our DFT code for the step to the valence-band top, and pydefect 0.10.1 for the correction", "known_error": "Seven anion vacancies' levels were 0.2 eV from measured ones on average. Any check of this hybrid's levels against measurement, here or in the notes, used r²SCAN's step from the supercell's highest filled level to the valence-band top. None was repeated with the hybrid's own step, which is used here. That step is calculated in our DFT code, and is taken to be the same in VASP."}, "notes": ["Charges from +3 to −1 were calculated, in a supercell of 54 atoms whose images lie 10.8 Å apart. There, at one mean-value k-point, away from Γ, VASP relaxed 13 defect structures with PBEsol, and then, with r²SCAN+rVV10, the best at each charge that the defect held. A relaxation stops, often at its first step in the second functional, once it is predicted to gain under 4 meV more in the first or 8 meV in the second, and that gain is counted. One that runs out of steps may have up to 50 meV left. The size correction (after Kumagai and Oba) uses a static permittivity of 6.7 to 13.0 by axis."], "caution": "Some of these results are doubtful; see the notes after them.", "structure": {"cell": {"a": 4.144, "c": 10.777}, "sites": [["Rb", "2g", 0, 0, 0.2472], ["Zn", "1c", "1/3", "2/3", 0], ["Zn", "1f", "2/3", "1/3", 0.5], ["As", "1d", "1/3", "2/3", 0.5], ["P", "1e", "2/3", "1/3", 0]], "relaxed_in": "r²SCAN+rVV10", "starting_structure": "a calculated one from the Open Quantum Materials Database"}, "values": {"host_band_gap_eV": 1.42, "stable_charges": [2, 1, 0], "further_charges_may_be_stable": true, "transition_levels": [{"charges": "+2/+1", "above_valence_band_eV": 0.06, "below_conduction_band_eV": 1.36}, {"charges": "+1/0", "above_valence_band_eV": 1.3, "below_conduction_band_eV": 0.12}]}, "ground_state": {"method": "r²SCAN+rVV10", "program": "our DFT code", "energy_above_hull_meV_per_atom": 7, "magnetic_order": "none"}, "notes_on_the_results": {"notes": ["VASP then ran DD-RSH-CAM on five of the defect's structures and on the perfect cell, with the atoms held. Those are the states that were stable in r²SCAN or might become so, and the hybrid hasn't tested any other charge. The valence-band top is the perfect cell's highest level, moved by DD-RSH-CAM's own step from its k-point to the true top, and the gap of 1.4 eV is DD-RSH-CAM's by our DFT code. The step from the perfect cell's highest filled level to the valence-band top is 0.30 eV, by two DD-RSH-CAM runs in our DFT code on r²SCAN+rVV10's structures: the perfect supercell at its one k-point, and the crystal's own cell on a k-mesh. Having only one k-point shifts that level, usually downwards through the exact exchange, and counting the step from it cancels that error. DD-RSH-CAM's share of exact exchange falls from 100% at short range to 13% at long range, which is the inverse of the crystal's electronic permittivity, and is half way between at 0.4 Å.", "As the Fermi level rises through the gap, the defect's charge goes from +2 to +1, then 0. (+2/+1) lies 0.06 eV above the valence-band top and 1.36 eV below the conduction-band bottom. (+1/0) lies 1.30 eV above the valence-band top and 0.12 eV below the conduction-band bottom. No negative state was found to be stable in the gap (but no starting structure put a second electron into the first one's distortion).", "Counting from the valence-band top, the study from r²SCAN+rVV10's energies, in HSE06's gap of 1.2 eV, has (+1/0) at 0.89 eV. That puts (+1/0) 0.29 eV below HSE06's conduction-band bottom. That study's energy at a charge of 0 isn't plain r²SCAN's, whose self-interaction tends to spread a carrier. The trapped electron's energy is taken from its orbital, as calculated in the same structure without that carrier. Not all of that study's levels are settled.", "At a charge of +2, with one unpaired electron and 34% of the atoms' spin on three Zn, its 3 nearest Zn (at first 2.39 Å away) move about 0.5 Å outwards. At a charge of +1, its 3 nearest Zn (at first 2.39 Å away) move by 0.2 to 0.5 Å outwards. At a charge of 0, with one unpaired electron and 39% of the atoms' spin on two Zn, its 3 nearest Zn (at first 2.39 Å away) move about 0.1 Å outwards.", "That near the valence-band top, and at so high a charge, (+2/+1) may not lie in the gap at all, given the error of the correction for the cell's size.", "The remaining notes are on the crystal's structure and ground state.", "At its size, the gap in r²SCAN+rVV10 is typically 20 to 40% too narrow, by our tests, and can be under half the real one."]}, "run_times": {"this_property": ["Our DFT code, r²SCAN DFPT permittivity and Born charges with their ground state (6 atoms, 192 k-points, 3,200-point k-mesh for the density and further k-points of its own for the field's response): 5.5 min on 4 vCPUs (Intel Xeon).", "Our DFT code, RPA@r²SCAN dielectric matrix at one q-point with its ground state (6 atoms, 4 k-points, 669 empty bands, 150 eV screening cutoff): 8 s on 16 vCPUs (Intel Xeon).", "Our DFT code, DD-RSH-CAM single point (6 atoms, 147 k-points): 37 s on 16 vCPUs (Intel Xeon).", "Our DFT code, DD-RSH-CAM's screened stand-in single point with band energies (6 atoms, 147 k-points, bands at 1 k-point): 56 s on 16 vCPUs (Intel Xeon).", "Our DFT code, r²SCAN single point, 2 runs (6 atoms): 12 s (324 k-points) and 13 s (108 k-points) on 4 vCPUs (Intel Xeon).", "Our DFT code, r²SCAN single point with band energies, 3 runs (6 atoms): from 11 s (192 k-points, bands at 3 k-points) to 33 s (192 k-points, bands at 87 k-points) on 4 vCPUs (Intel Xeon), summing to 56 s.", "Our DFT code, HSE06 single point with band energies (6 atoms, 147 k-points, bands at 1 k-point): 38 s on 16 vCPUs (Intel Xeon).", "Our DFT code, r²SCAN DFPT Γ-point phonons, permittivity and Born charges with their ground state (6 atoms, 192 k-points, 3,200-point k-mesh for the density and further k-points of its own for the field's response): 1.7 min on 16 vCPUs (Intel Xeon).", "pydefect, finite-size charge corrections, 22 runs: 2 to 6 s each on 4 vCPUs, summing to 70 s.", "Our DFT code, DD-RSH-CAM single point of the perfect supercell for the step to the valence-band top (54 atoms, 1 k-point): 21 s on 16 vCPUs (Intel Xeon).", "Our DFT code, DD-RSH-CAM single point with band edges for the step to the valence-band top (6 atoms, 147 k-points): 13 s on 16 vCPUs (Intel Xeon).", "Its runs, timed or not, include those on the perfect crystal, and the semilocal search for the defect's structures."]}}